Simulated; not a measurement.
{"formula": "NbSn", "space_group": "P2_13", "property": "optical response and colour of a metal", "method": {"name": "r²SCAN", "program": "dft", "known_error": "In our tests on 21 metals, its reflectance near 633 nm missed the measured one by 4 percentage points in the median, but by 19 to 28 in copper, TiN and AuAl₂, and in an earlier test by 38 in VN."}, "notes": ["The spectrum is that of independent particles, without local fields or spin–orbit coupling. The free electrons' damping isn't calculated, but taken as 0.1 eV. The transitions between bands are smeared by 0.1 eV, and their lifetimes, which would smooth peaks and dips, are left out.", "A reflectance is a flat surface's at normal incidence, and the colour is that of its mirror reflection in daylight. They and ε are means over polarisations. The film is free-standing and has that mean ε, and the sunlight is AM1.5G. The sphere is far smaller than the wavelength, and a value for a range is a mean over photon energy. The dip is the lowest clear local minimum from 390 to 750 nm, and its place is only rough.", "The lowest plasmon is taken as the first energy at which ε₁ rises through zero with an ε₂ under 2, or under 5 if that zero is sharp. The strongest peak of energy loss can lie far higher. Over 8 eV ε₁ often grazes zero, so the plasmon can be many eV wide, and another zero could have counted. Its energy hasn't been tested against measurement."], "values": {"unscreened_plasma_energy_of_free_electrons_eV": 3.47, "lowest_plasmon_eV": 17.43, "interband_onset_eV": null, "reflectance_percent": {"450 nm": 49, "550 nm": 46, "633 nm": 49, "650 nm": 50}, "permittivity_at_633_nm": {"ε1": 3.3, "ε2": 18}, "dip_in_reflectance": {"wavelength_nm": 480, "reflectance_percent": 43}, "interband_ε2": {"0.5 eV": 52, "0.75 eV": 32, "1 eV": 28, "1.25 eV": 24, "1.5 eV": 23, "2 eV": 17, "3 eV": 16, "5 eV": 14}, "colour_CIELAB": {"L*": 74, "a*": 3, "b*": -1, "C*": 3}, "sunlight_absorbed_by_an_opaque_piece_percent": 48, "daylight_through_a_10_nm_film_percent": 27, "absorption_of_a_small_sphere_in_water_um2_per_um3": {"400 to 700 nm": 12, "700 to 1350 nm": 5.1}, "mean_interband_ε2_from_800_to_2500_nm": 29}, "structure": {"cell": {"a": 5.446}, "sites": [["Nb", "4a", 0.1106, 0.1106, 0.1106], ["Sn", "4a", 0.4036, 0.4036, 0.4036]], "relaxed_in": "r²SCAN", "starting_structure": "a calculated one from the Alexandria database"}, "ground_state": {"method": "r²SCAN", "program": "dft", "energy_above_hull_meV_per_atom": 57, "magnetic_order": "none"}, "notes_on_the_results": {"notes": ["The mean ε₁ first rises through zero at 0.74 eV, but with an ε₂ of 35 that is too damped to count as a plasmon. The lowest zero that is sharp, or has little loss, is the plasmon at 17.43 eV.", "Up to 8 eV, the mean ε₂ of the transitions between bands has local peaks of 57 at 0.4 eV, 20 at 2.8 eV and 16 at 5.2 eV. It is already over 1 at 0.3 eV, the lowest energy that is looked at, so no onset is given. A clear window, in which it stays under 1 just above the plasmon, is looked for only where the plasmon lies under 5 eV.", "Between 0.5 and 5 eV, a small sphere of it in water absorbs with its most prominent peak at 4.59 eV, where its cross-section for each volume is 35 μm² per μm³ and ε is 2.9 + 10i. The sphere's plasmon needs ε₁ near −3.5 and a small ε₂."]}, "run_times": {"this_property": ["r²SCAN single point with independent-particle optics (8 atoms, 432 k-points, 122 bands, k·p interpolation between the k-points): 68 s on 4 vCPUs (AMD EPYC)."]}}